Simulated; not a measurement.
{"formula": "TaNi2Au", "space_group": "I-4m2", "property": "Bader charges", "method": {"name": "r²SCAN, with Bader's analysis of the density", "program": "our DFT code", "known_error": "In our tests on over 100 crystals, our DFT code's and VASP's mean charges of an element differed by 0.01 e in the median, and by about 0.3 e at most, in perchlorates, where our DFT code's match a calculation with all the electrons."}, "notes": ["Sites are numbered by element in the order of the structure's list, and are given only where an element's atoms differ by 0.05 e or more.", "A Bader charge is not an oxidation state: in a salt it's usually smaller, and in an alloy it also counts how the atoms share the space.", "Our own script averages the atoms' charges, and gives any maximum of the density on a bond between two like atoms of a non-metal or metalloid to those atoms.", "Electrons between the atoms, as in an electride, count as an atom's unless the density has a maximum there.", "The values leave out spin–orbit coupling."], "caution": "The crystal's structure or ground state is in some doubt; see the notes after the results.", "values": {"mean_charges_e": {"Ta": 1.45, "Ni": -0.24, "Au": -0.97}, "charges_of_unlike_sites_e": {"Ni1": -0.32, "Ni2": -0.16}, "mean_basin_volumes_Å3": {"Ta": 12.9, "Ni": 11.9, "Au": 18.2}}, "structure": {"cell": {"a": 3.694, "c": 8.052}, "sites": [["Ta", "2a", 0, 0, 0], ["Ni", "2b", 0, 0, 0.5], ["Ni", "2c", 0, 0.5, 0.25], ["Au", "2d", 0, 0.5, 0.75]], "relaxed_in": "r²SCAN", "starting_structure": "a calculated one from the Alexandria database"}, "ground_state": {"method": "r²SCAN", "program": "our DFT code", "energy_above_hull_meV_per_atom": 95, "magnetic_order": "ferromagnetic", "kind_of_order_is_decided_in_this_method": false}, "notes_on_the_results": {"notes": ["The remaining notes are on the crystal's structure and ground state.", "The magnetic order is undecided, since the lowest states are too close to rank with confidence. DFT often gives a metal weak moments that the real one lacks, so this one's may not be real."]}, "run_times": {"this_property": ["Our DFT code, r²SCAN single point with Bader charges (4 atoms, 3,888 k-points, spin-polarised): 2.1 min on 4 vCPUs (AMD EPYC)."]}}